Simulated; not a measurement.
{"formula": "Rb4BaPu3O12", "space_group": "Im-3m", "property": "refractive index and optical absorption", "method": {"name": "r²SCAN by independent particles, moved to HSE06's gap, without excitons, local fields, phonons or spin–orbit coupling", "program": "dft", "known_error": "In our test on PbTe, whose gap spin–orbit coupling nearly closes, this method falsely made it a solar cell of 28% efficiency."}, "notes": ["Spin–orbit coupling, which is left out, splits a partly filled f shell, and may change the gap and this spectrum markedly.", "The onsets share the error of HSE06's gap. We have no test on such magnets, and in our tests on four magnetic dioxides of actinides HSE06 missed the measured gap by 0.3 eV on average.", "Coordinates of k are in the reciprocal axes of the conventional cell.", "The remaining notes are on the crystal's structure and ground state.", "A partly filled 5f shell has several states in r²SCAN, and a calculation can end in one that is up to 0.1 eV per atom above the lowest, with another gap and another ranking of the magnetic orders.", "r²SCAN puts the filled 5f levels of plutonium too high and the empty ones too low, so the real gap may be much wider than r²SCAN's, as it was by 1.5 to 2 eV in our tests of three dioxides.", "The ground state's two gaps alone don't show whether spin–orbit coupling has inverted the bands.", "With spin–orbit coupling a gap in r²SCAN is usually too narrow, unless the bands are inverted, so it needn't be nearer the real one than the gap without.", "r²SCAN can choose the wrong magnetic order, or give one to a crystal that really has none."], "caution": "Some of these results are doubtful; see the notes after them.", "values": {"refractive_index_at_long_wavelengths": 2.23, "electronic_permittivity": 4.96, "refractive_index_at_589_nm": 3.05, "abbe_number": null, "onset_of_direct_absorption_at_1_per_μm_eV": 2.14, "onset_above_band_gap_eV": 0.21, "onset_of_direct_absorption_at_10_per_μm_eV": 2.17, "direct_absorption_at_589_nm_per_μm": 0, "efficiency_of_an_ideal_solar_cell_0.5_μm_thick_by_direct_absorption_percent": 17.1}, "structure": {"cell": {"a": 8.803}, "sites": [["Rb", "8c", 0.25, 0.25, 0.25], ["Ba", "2a", 0, 0, 0], ["Pu", "6b", 0, 0.5, 0.5], ["O", "12d", 0.25, 0, 0.5], ["O", "12e", 0.2874, 0, 0]], "relaxed_in": "r²SCAN", "starting_structure": "a calculated one from the Alexandria database"}, "ground_state": {"method": "r²SCAN", "program": "dft", "energy_above_hull_meV_per_atom": 25, "magnetic_order": "ferromagnetic"}, "notes_on_the_results": {"notes": ["Spin–orbit coupling takes much of r²SCAN's gap, so this spectrum, which lacks it, may be far from the real one.", "Every transition is moved up by 1.57 eV, which makes the least direct gap 2.14 eV, as in HSE06. The band gap in HSE06 is 1.93 eV, and without phonons nothing is absorbed between the two.", "The transition across r²SCAN's least direct gap, at a point near k = (0.5, 0.5, 0.29), is weak: its Kane energy 2|p|²/m is 0.06 eV, as a mean over polarisations. The first transition at that point whose mean Kane energy is 1 eV or more lies 2.62 eV higher. But absorption is strong just above that gap, so the transition across the least direct gap doesn't describe the edge.", "Up to 9 eV, the mean ε₂, smoothed by 0.1 eV, has 6 peaks, of which the lowest in energy and the most prominent are 5.8 at 2.4 eV, 1.7 at 3.7 eV, 3.9 at 6.0 eV and 3.3 at 6.7 eV.", "The index doesn't rise from 656 nm to 486, where it is 2.58 and 2.05, so it has no Abbe number.", "Sunlight (AM1.5G) offers 16.1 mA/cm² above the band gap of 1.93 eV, of which a film 500 nm thick on a mirror, with no reflection at its front, absorbs 11.4 by direct transitions. With only the radiative loss of a perfect absorber with that gap, a film's efficiency would be 17.1%. That is as uncertain as the absorption near the edge.", "The shift exceeds the gap that it corrects, so the strength of the absorption near the edge is uncertain. Where that absorption is strong, the index is uncertain too, even at long wavelengths. In a magnet one shift for all transitions is crude, and those within an ion's own shell, which colour many such crystals, are missing. With Pu, spin–orbit coupling could lower the edge by anything from almost nothing to about 1.2 eV, and no value from this spectrum is corrected for that. If p, d or f levels of Pu form a band edge, spin–orbit coupling mixes them, which can brighten a weak or forbidden transition, though not one that parity forbids. r²SCAN misplaces the f levels of Pu, so the transitions from or to them are unreliable.", "The remaining notes are on the crystal's structure and ground state.", "The ground state's moments on plutonium are the spins alone, without the orbital moments that spin–orbit coupling brings. The real moments on plutonium, and their order, may be quite different, or they may vanish."]}, "run_times": {"this_property": ["HSE06 single point with band energies, 2 runs (20 atoms, 3×3×3 k-mesh, bands at 5 k-points, spin-polarised): 3.1 to 3.3 min each on 16 vCPUs (Intel Xeon).", "PBEsol+U single point, 2 runs (20 atoms, 2×2×2 k-mesh, spin-polarised): 11 to 12 s each on 4 vCPUs (Intel Xeon).", "PBEsol+U search for the lowest filling of the orbitals (20 atoms, 2×2×2 k-mesh, spin-polarised, light settings): 3.6 min on 4 vCPUs (Intel Xeon).", "r²SCAN single point with independent-particle optics, 2 runs (20 atoms, 256 k-points, spin-polarised): 45 s (1 k-point for the optics, 69 empty bands) and 10 min (110 empty bands, k·p interpolation between the k-points) on 16 vCPUs (Intel Xeon).", "Together these used 4.9 vCPU-hours."]}}